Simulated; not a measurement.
{"material": "amorphous La₂O₃ on 4H-SiC", "family": "amorphous insulators on GaN and silicon carbide", "design": {"channel": "4H-SiC", "host": "La", "guest": null, "share": 0.2, "nitrogen": 0}, "what": "one periodic stack of amorphous La₂O₃ and 4H-SiC(0001), with two interfaces", "formula": "La34C120H24O63Si120", "method": "Quenched from the melt with the learned potential PET-MAD, and partly relaxed in r²SCAN with the channel's inner planes held. The barriers use this stack's line-up, HSE06 edges for the channel, and dielectric-dependent PBE0 edges for the vibrating glass. The channel is two mirrored halves, whose backs are capped with hydrogen and face each other across a gap.", "check_against_measurements": {"summary": "Barriers for holes were compared with 18 photoemission values from three groups, mostly of simple oxides on GaN. A change of insulator within one group's values was 0.63 eV off, against 1.03 eV for predicting no change, but among the metal oxides alone it was hardly better than predicting no change. Barriers for electrons failed the same check (1.6 eV off, no better than no change), and oxynitrides, the interface's own dipole and the other properties are unchecked.", "properties": {"barrier for holes": {"bar": "missed, with an error in a change of 0.63 eV, where 0.5 was allowed and predicting no change gives 1.03", "least_change_taken_as_resolved": "0.65 eV"}}, "failed": {"barrier for electrons": "an error in a change of 1.63 eV, against a bar of 0.50 and 1.60 for predicting no change"}}, "caveats": ["The hybrid's gaps of these glasses can miss those of real films by about 2 eV either way. Silica's is 9.9 eV against a measured 8.9 (Afanas'ev and Stesmans, 2000), and MgO's barriers on GaN are 2.3 eV for holes and 0.1 for electrons, against a measured 1.2 and 2.8 (Supardan and colleagues, 2019)."], "caution": "Some of these results are doubtful; see the notes after them.", "quench_ps": 13.8, "barriers_ev": {"electrons": 0.365, "holes": 1.564}, "r2scan_gap_at_one_k_point_ev": 1.483, "largest_force_left_ev_angstrom": 0.277, "structure_from_learned_potential": {"lattice_angstrom": [[9.228, 5.328, 0.0], [-9.228, 5.328, 0.0], [0.0, 0.0, 46.441]], "sites_fractional": [["Si", 0.9974, 0.4953, 0.5914], ["Si", 0.166, 0.8373, 0.5918], ["Si", 0.0005, 0.0039, 0.5917], ["Si", 0.1714, 0.337, 0.5918], ["Si", 0.3352, 0.6691, 0.5917], ["Si", 0.3315, 0.1676, 0.5843], ["Si", 0.5025, 0.4994, 0.59], ["Si", 0.6696, 0.8313, 0.5913], ["Si", 0.4969, 0.0019, 0.5889], ["Si", 0.6599, 0.3275, 0.5907], ["Si", 0.8332, 0.6659, 0.5918], ["Si", 0.8253, 0.1605, 0.5899], ["C", 0.1655, 0.6673, 0.5782], ["C", 0.3297, 0.9981, 0.5752], ["C", 0.1644, 0.1688, 0.5762], ["C", 0.3354, 0.5027, 0.5772], ["C", 0.5016, 0.8346, 0.5775], ["C", 0.5001, 0.3339, 0.5751], ["C", 0.6681, 0.6658, 0.5767], ["C", 0.8331, 0.9983, 0.5766], ["C", 0.6635, 0.1661, 0.5756], ["C", 0.8306, 0.4967, 0.5779], ["C", 0.9995, 0.8351, 0.5778], ["C", 0.9991, 0.33, 0.5777], ["Si", 0.1663, 0.6668, 0.5368], ["Si", 0.3323, 0.9992, 0.5351], ["Si", 0.1658, 0.1671, 0.5356], ["Si", 0.3335, 0.5008, 0.5364], ["Si", 0.5005, 0.8332, 0.5364], ["Si", 0.5004, 0.3337, 0.535], ["Si", 0.6672, 0.6668, 0.5362], ["Si", 0.8333, 0.9993, 0.5362], ["Si", 0.6664, 0.1669, 0.5356], ["Si", 0.8328, 0.4994, 0.5367], ["Si", 0.9996, 0.8334, 0.5367], ["Si", 0.0, 0.3329, 0.5366], ["C", 0.1667, 0.5, 0.5224], ["C", 0.3333, 0.8333, 0.5224], ["C", 0.1667, 1.0, 0.5224], ["C", 0.3333, 0.3333, 0.5224], ["C", 0.5, 0.6667, 0.5224], ["C", 0.5, 0.1667, 0.5224], ["C", 0.6667, 0.5, 0.5224], ["C", 0.8333, 0.8333, 0.5224], ["C", 0.6667, 1.0, 0.5224], ["C", 0.8333, 0.3333, 0.5224], ["C", 0.0, 0.6667, 0.5224], ["C", 0.0, 0.1667, 0.5224], ["Si", 0.1667, 0.5, 0.4817], ["Si", 0.3333, 0.8333, 0.4817], ["Si", 0.1667, 1.0, 0.4817], ["Si", 0.3333, 0.3333, 0.4817], ["Si", 0.5, 0.6667, 0.4817], ["Si", 0.5, 0.1667, 0.4817], ["Si", 0.6667, 0.5, 0.4817], ["Si", 0.8333, 0.8333, 0.4817], ["Si", 0.6667, 1.0, 0.4817], ["Si", 0.8333, 0.3333, 0.4817], ["Si", 0.0, 0.6667, 0.4817], ["Si", 0.0, 0.1667, 0.4817], ["C", 0.1667, 0.6667, 0.4681], ["C", 0.3333, 0.0, 0.4681], ["C", 0.1667, 0.1667, 0.4681], ["C", 0.3333, 0.5, 0.4681], ["C", 0.5, 0.8333, 0.4681], ["C", 0.5, 0.3333, 0.4681], ["C", 0.6667, 0.6667, 0.4681], ["C", 0.8333, 0.0, 0.4681], ["C", 0.6667, 0.1667, 0.4681], ["C", 0.8333, 0.5, 0.4681], ["C", 0.0, 0.8333, 0.4681], ["C", 0.0, 0.3333, 0.4681], ["Si", 0.1667, 0.6667, 0.4274], ["Si", 0.3333, 0.0, 0.4274], ["Si", 0.1667, 0.1667, 0.4274], ["Si", 0.3333, 0.5, 0.4274], ["Si", 0.5, 0.8333, 0.4274], ["Si", 0.5, 0.3333, 0.4274], ["Si", 0.6667, 0.6667, 0.4274], ["Si", 0.8333, 0.0, 0.4274], ["Si", 0.6667, 0.1667, 0.4274], ["Si", 0.8333, 0.5, 0.4274], ["Si", 0.0, 0.8333, 0.4274], ["Si", 0.0, 0.3333, 0.4274], ["C", 1.0, 0.5, 0.414], ["C", 0.1667, 0.8333, 0.414], ["C", 0.0, 0.0, 0.414], ["C", 0.1667, 0.3333, 0.414], ["C", 0.3333, 0.6667, 0.414], ["C", 0.3333, 0.1667, 0.414], ["C", 0.5, 0.5, 0.414], ["C", 0.6667, 0.8333, 0.414], ["C", 0.5, 1.0, 0.414], ["C", 0.6667, 0.3333, 0.414], ["C", 0.8333, 0.6667, 0.414], ["C", 0.8333, 0.1667, 0.414], ["Si", 1.0, 0.5, 0.3732], ["Si", 0.1667, 0.8333, 0.3732], ["Si", 0.0, 0.0, 0.3732], ["Si", 0.1667, 0.3333, 0.3732], ["Si", 0.3333, 0.6667, 0.3732], ["Si", 0.3333, 0.1667, 0.3732], ["Si", 0.5, 0.5, 0.3732], ["Si", 0.6667, 0.8333, 0.3732], ["Si", 0.5, 1.0, 0.3732], ["Si", 0.6667, 0.3333, 0.3732], ["Si", 0.8333, 0.6667, 0.3732], ["Si", 0.8333, 0.1667, 0.3732], ["C", 0.1667, 0.6667, 0.3596], ["C", 0.3333, 0.0, 0.3596], ["C", 0.1667, 0.1667, 0.3596], ["C", 0.3333, 0.5, 0.3596], ["C", 0.5, 0.8333, 0.3596], ["C", 0.5, 0.3333, 0.3596], ["C", 0.6667, 0.6667, 0.3596], ["C", 0.8333, 0.0, 0.3596], ["C", 0.6667, 0.1667, 0.3596], ["C", 0.8333, 0.5, 0.3596], ["C", 0.0, 0.8333, 0.3596], ["C", 0.0, 0.3333, 0.3596], ["H", 0.1667, 0.6667, 0.3366], ["H", 0.3333, 0.0, 0.3366], ["H", 0.1667, 0.1667, 0.3366], ["H", 0.3333, 0.5, 0.3366], ["H", 0.5, 0.8333, 0.3366], ["H", 0.5, 0.3333, 0.3366], ["H", 0.6667, 0.6667, 0.3366], ["H", 0.8333, 0.0, 0.3366], ["H", 0.6667, 0.1667, 0.3366], ["H", 0.8333, 0.5, 0.3366], ["H", 0.0, 0.8333, 0.3366], ["H", 0.0, 0.3333, 0.3366], ["Si", 0.003, 0.5071, 0.9988], ["Si", 0.1748, 0.8396, 0.9991], ["Si", 0.9987, 0.998, 0.9985], ["Si", 0.1682, 0.3396, 0.9997], ["Si", 0.3382, 0.6737, 0.9997], ["Si", 0.3319, 0.1715, 0.9988], ["Si", 0.4968, 0.5031, 0.0001], ["Si", 0.6675, 0.835, 0.0032], ["Si", 0.5058, 0.0049, 0.0001], ["Si", 0.6677, 0.3349, 0.9988], ["Si", 0.8299, 0.666, 0.9999], ["Si", 0.8359, 0.1692, 0.9994], ["C", 0.17, 0.6716, 0.0131], ["C", 0.3379, 0.0063, 0.013], ["C", 0.1641, 0.168, 0.0127], ["C", 0.3332, 0.5044, 0.014], ["C", 0.502, 0.8381, 0.0145], ["C", 0.5005, 0.3362, 0.0128], ["C", 0.6658, 0.6672, 0.0143], ["C", 0.8366, 0.003, 0.0136], ["C", 0.6703, 0.1705, 0.0135], ["C", 0.8334, 0.5016, 0.0131], ["C", 0.0017, 0.8335, 0.0124], ["C", 0.0006, 0.3377, 0.0129], ["Si", 0.1671, 0.6674, 0.0538], ["Si", 0.3341, 0.0012, 0.0538], ["Si", 0.166, 0.1667, 0.0536], ["Si", 0.333, 0.5006, 0.0542], ["Si", 0.5004, 0.834, 0.0547], ["Si", 0.5, 0.3335, 0.0537], ["Si", 0.6664, 0.6666, 0.0546], ["Si", 0.834, 0.0005, 0.0543], ["Si", 0.6674, 0.1677, 0.054], ["Si", 0.8333, 0.5, 0.0538], ["Si", 0.0006, 0.8334, 0.0536], ["Si", 1.0, 0.3342, 0.0537], ["C", 0.1667, 0.5, 0.0677], ["C", 0.3333, 0.8333, 0.0677], ["C", 0.1667, 1.0, 0.0677], ["C", 0.3333, 0.3333, 0.0677], ["C", 0.5, 0.6667, 0.0677], ["C", 0.5, 0.1667, 0.0677], ["C", 0.6667, 0.5, 0.0677], ["C", 0.8333, 0.8333, 0.0677], ["C", 0.6667, 1.0, 0.0677], ["C", 0.8333, 0.3333, 0.0677], ["C", 0.0, 0.6667, 0.0677], ["C", 0.0, 0.1667, 0.0677], ["Si", 0.1667, 0.5, 0.1084], ["Si", 0.3333, 0.8333, 0.1084], ["Si", 0.1667, 1.0, 0.1084], ["Si", 0.3333, 0.3333, 0.1084], ["Si", 0.5, 0.6667, 0.1084], ["Si", 0.5, 0.1667, 0.1084], ["Si", 0.6667, 0.5, 0.1084], ["Si", 0.8333, 0.8333, 0.1084], ["Si", 0.6667, 1.0, 0.1084], ["Si", 0.8333, 0.3333, 0.1084], ["Si", 0.0, 0.6667, 0.1084], ["Si", 0.0, 0.1667, 0.1084], ["C", 0.1667, 0.6667, 0.122], ["C", 0.3333, 0.0, 0.122], ["C", 0.1667, 0.1667, 0.122], ["C", 0.3333, 0.5, 0.122], ["C", 0.5, 0.8333, 0.122], ["C", 0.5, 0.3333, 0.122], ["C", 0.6667, 0.6667, 0.122], ["C", 0.8333, 0.0, 0.122], ["C", 0.6667, 0.1667, 0.122], ["C", 0.8333, 0.5, 0.122], ["C", 0.0, 0.8333, 0.122], ["C", 0.0, 0.3333, 0.122], ["Si", 0.1667, 0.6667, 0.1627], ["Si", 0.3333, 0.0, 0.1627], ["Si", 0.1667, 0.1667, 0.1627], ["Si", 0.3333, 0.5, 0.1627], ["Si", 0.5, 0.8333, 0.1627], ["Si", 0.5, 0.3333, 0.1627], ["Si", 0.6667, 0.6667, 0.1627], ["Si", 0.8333, 0.0, 0.1627], ["Si", 0.6667, 0.1667, 0.1627], ["Si", 0.8333, 0.5, 0.1627], ["Si", 0.0, 0.8333, 0.1627], ["Si", 0.0, 0.3333, 0.1627], ["C", 1.0, 0.5, 0.1761], ["C", 0.1667, 0.8333, 0.1761], ["C", 0.0, 0.0, 0.1761], ["C", 0.1667, 0.3333, 0.1761], ["C", 0.3333, 0.6667, 0.1761], ["C", 0.3333, 0.1667, 0.1761], ["C", 0.5, 0.5, 0.1761], ["C", 0.6667, 0.8333, 0.1761], ["C", 0.5, 1.0, 0.1761], ["C", 0.6667, 0.3333, 0.1761], ["C", 0.8333, 0.6667, 0.1761], ["C", 0.8333, 0.1667, 0.1761], ["Si", 1.0, 0.5, 0.2169], ["Si", 0.1667, 0.8333, 0.2169], ["Si", 0.0, 0.0, 0.2169], ["Si", 0.1667, 0.3333, 0.2169], ["Si", 0.3333, 0.6667, 0.2169], ["Si", 0.3333, 0.1667, 0.2169], ["Si", 0.5, 0.5, 0.2169], ["Si", 0.6667, 0.8333, 0.2169], ["Si", 0.5, 1.0, 0.2169], ["Si", 0.6667, 0.3333, 0.2169], ["Si", 0.8333, 0.6667, 0.2169], ["Si", 0.8333, 0.1667, 0.2169], ["C", 0.1667, 0.6667, 0.2304], ["C", 0.3333, 0.0, 0.2304], ["C", 0.1667, 0.1667, 0.2304], ["C", 0.3333, 0.5, 0.2304], ["C", 0.5, 0.8333, 0.2304], ["C", 0.5, 0.3333, 0.2304], ["C", 0.6667, 0.6667, 0.2304], ["C", 0.8333, 0.0, 0.2304], ["C", 0.6667, 0.1667, 0.2304], ["C", 0.8333, 0.5, 0.2304], ["C", 0.0, 0.8333, 0.2304], ["C", 0.0, 0.3333, 0.2304], ["H", 0.1667, 0.6667, 0.2535], ["H", 0.3333, 0.0, 0.2535], ["H", 0.1667, 0.1667, 0.2535], ["H", 0.3333, 0.5, 0.2535], ["H", 0.5, 0.8333, 0.2535], ["H", 0.5, 0.3333, 0.2535], ["H", 0.6667, 0.6667, 0.2535], ["H", 0.8333, 0.0, 0.2535], ["H", 0.6667, 0.1667, 0.2535], ["H", 0.8333, 0.5, 0.2535], ["H", 0.0, 0.8333, 0.2535], ["H", 0.0, 0.3333, 0.2535], ["La", 0.8687, 0.5613, 0.8581], ["O", 0.8127, 0.6603, 0.9649], ["La", 0.8762, 0.3444, 0.9303], ["O", 0.5268, 0.6551, 0.8116], ["O", 0.9961, 0.4853, 0.6266], ["O", 0.1657, 0.4646, 0.683], ["La", 0.4025, 0.0655, 0.9307], ["O", 0.4239, 0.5605, 0.7434], ["O", 0.9262, 0.3482, 0.7463], ["O", 0.8503, 0.7802, 0.8472], ["O", 0.4885, 0.3602, 0.7852], ["O", 0.837, 0.3486, 0.6796], ["O", 0.6453, 0.1499, 0.8098], ["O", 0.6087, 0.6976, 0.9141], ["O", 0.6015, 0.9093, 0.8472], ["La", 0.587, 0.9396, 0.6566], ["O", 0.0951, 0.3787, 0.9083], ["O", 0.4847, 0.935, 0.9032], ["O", 0.9553, 0.6773, 0.6811], ["O", 0.6288, 0.3081, 0.6254], ["La", 0.6191, 0.9109, 0.7962], ["O", 0.3229, 0.1739, 0.9638], ["O", 0.7748, 0.7588, 0.7622], ["O", 0.6206, 0.4897, 0.8504], ["O", 0.1295, 0.9512, 0.7966], ["La", 0.416, 0.1099, 0.7969], ["O", 0.3732, 0.8638, 0.8038], ["La", 0.1189, 0.1767, 0.93], ["O", 0.8119, 0.1032, 0.9044], ["O", 0.3422, 0.6133, 0.8735], ["La", 0.6089, 0.7073, 0.8635], ["O", 0.1734, 0.3505, 0.9647], ["La", 0.6914, 0.5835, 0.7974], ["O", 0.9479, 0.8935, 0.7159], ["O", 0.4916, 0.5107, 0.9654], ["O", 0.1775, 0.8554, 0.627], ["La", 0.0847, 0.9665, 0.8457], ["La", 0.6814, 0.135, 0.8679], ["La", 0.4009, 0.5332, 0.6611], ["O", 0.1419, 0.6959, 0.7419], ["O", 0.5786, 0.9539, 0.745], ["La", 0.3509, 0.833, 0.8594], ["O", 0.0105, 0.0211, 0.6266], ["O", 0.419, 0.7597, 0.6913], ["O", 0.6768, 0.827, 0.6263], ["O", 0.1528, 0.997, 0.9031], ["O", 0.4804, 0.0688, 0.6848], ["O", 0.3627, 0.3508, 0.9102], ["La", 0.1323, 0.4073, 0.8598], ["O", 0.14, 0.4924, 0.8067], ["O", 0.7987, 0.1418, 0.6243], ["La", 0.7271, 0.2144, 0.7175], ["O", 0.2209, 0.2639, 0.8394], ["O", 0.988, 0.9842, 0.9631], ["La", 0.8866, 0.8532, 0.663], ["O", 0.875, 0.0785, 0.7905], ["La", 0.1682, 0.4798, 0.7313], ["La", 0.7196, 0.4752, 0.6631], ["O", 0.1076, 0.749, 0.8472], ["La", 0.4399, 0.337, 0.7307], ["La", 0.3639, 0.9061, 0.7239], ["La", 0.3193, 0.4372, 0.7945], ["La", 0.1422, 0.6637, 0.6576], ["La", 0.0042, 0.7819, 0.9338], ["O", 0.3616, 0.0626, 0.8486], ["La", 0.1308, 0.7129, 0.7947], ["O", 0.6589, 0.6669, 0.6831], ["O", 0.3582, 0.6938, 0.9653], ["La", 0.9025, 0.6609, 0.7287], ["O", 0.519, 0.0054, 0.965], ["O", 0.6889, 0.4311, 0.7221], ["O", 0.373, 0.1029, 0.7465], ["O", 0.594, 0.2581, 0.9], ["O", 0.1855, 0.3413, 0.6267], ["O", 0.0044, 0.5182, 0.9639], ["La", 0.423, 0.2869, 0.8679], ["O", 0.8832, 0.5406, 0.8026], ["La", 0.9731, 0.2591, 0.6574], ["La", 0.6589, 0.9257, 0.9364], ["O", 0.191, 0.8532, 0.9639], ["La", 0.6286, 0.776, 0.7235], ["La", 0.0149, 0.028, 0.7606], ["La", 0.8844, 0.309, 0.7962], ["O", 0.8371, 0.6654, 0.6268], ["O", 0.6688, 0.3323, 0.9635], ["O", 0.8912, 0.3478, 0.8524], ["O", 0.8356, 0.1604, 0.9643], ["O", 0.1888, 0.2808, 0.7539], ["O", 0.3402, 0.6749, 0.6271], ["La", 0.6263, 0.4817, 0.931], ["O", 0.8695, 0.5642, 0.9082], ["O", 0.4284, 0.3318, 0.6792], ["La", 0.3334, 0.5501, 0.9285], ["O", 0.7862, 0.0448, 0.6878], ["La", 0.3856, 0.1452, 0.6485], ["O", 0.5094, 0.4858, 0.6245], ["O", 0.4803, 0.0119, 0.6234]]}, "structure_after_r2scan": {"lattice_angstrom": [[9.228, 5.328, 0.0], [-9.228, 5.328, 0.0], [0.0, 0.0, 46.441]], "sites_fractional": [["Si", 0.9975, 0.4955, 0.5926], ["Si", 0.1631, 0.8351, 0.5913], ["Si", 0.0, 0.001, 0.5916], ["Si", 0.1713, 0.3365, 0.5917], ["Si", 0.3357, 0.6667, 0.5913], ["Si", 0.332, 0.1674, 0.5794], ["Si", 0.5022, 0.4992, 0.5896], ["Si", 0.6679, 0.831, 0.5919], ["Si", 0.5, 0.9993, 0.5888], ["Si", 0.6602, 0.3243, 0.5899], ["Si", 0.8317, 0.6636, 0.5913], ["Si", 0.829, 0.1622, 0.5898], ["C", 0.1655, 0.6666, 0.5786], ["C", 0.3311, 0.9985, 0.5758], ["C", 0.1648, 0.1674, 0.5763], ["C", 0.335, 0.5007, 0.5769], ["C", 0.5009, 0.8325, 0.577], ["C", 0.5001, 0.333, 0.5747], ["C", 0.6676, 0.6659, 0.5767], ["C", 0.8333, 0.9978, 0.577], ["C", 0.6651, 0.164, 0.5754], ["C", 0.8305, 0.4952, 0.578], ["C", 0.9981, 0.833, 0.5774], ["C", 0.0005, 0.3315, 0.5779], ["Si", 0.1657, 0.6661, 0.537], ["Si", 0.3327, 0.9986, 0.5347], ["Si", 0.165, 0.1668, 0.535], ["Si", 0.3334, 0.5008, 0.5364], ["Si", 0.5009, 0.8329, 0.5364], ["Si", 0.5011, 0.3344, 0.5343], ["Si", 0.667, 0.6674, 0.5364], ["Si", 0.8328, 0.9986, 0.5365], ["Si", 0.6672, 0.1663, 0.5356], ["Si", 0.8333, 0.4988, 0.5368], ["Si", 0.9987, 0.8326, 0.5366], ["Si", 0.0004, 0.3337, 0.5368], ["C", 0.1667, 0.5, 0.5224], ["C", 0.3333, 0.8333, 0.5224], ["C", 0.1667, 1.0, 0.5224], ["C", 0.3333, 0.3333, 0.5224], ["C", 0.5, 0.6667, 0.5224], ["C", 0.5, 0.1667, 0.5224], ["C", 0.6667, 0.5, 0.5224], ["C", 0.8333, 0.8333, 0.5224], ["C", 0.6667, 1.0, 0.5224], ["C", 0.8333, 0.3333, 0.5224], ["C", 0.0, 0.6667, 0.5224], ["C", 0.0, 0.1667, 0.5224], ["Si", 0.1667, 0.5, 0.4817], ["Si", 0.3333, 0.8333, 0.4817], ["Si", 0.1667, 1.0, 0.4817], ["Si", 0.3333, 0.3333, 0.4817], ["Si", 0.5, 0.6667, 0.4817], ["Si", 0.5, 0.1667, 0.4817], ["Si", 0.6667, 0.5, 0.4817], ["Si", 0.8333, 0.8333, 0.4817], ["Si", 0.6667, 1.0, 0.4817], ["Si", 0.8333, 0.3333, 0.4817], ["Si", 0.0, 0.6667, 0.4817], ["Si", 0.0, 0.1667, 0.4817], ["C", 0.1667, 0.6667, 0.4681], ["C", 0.3333, 0.0, 0.4681], ["C", 0.1667, 0.1667, 0.4681], ["C", 0.3333, 0.5, 0.4681], ["C", 0.5, 0.8333, 0.4681], ["C", 0.5, 0.3333, 0.4681], ["C", 0.6667, 0.6667, 0.4681], ["C", 0.8333, 0.0, 0.4681], ["C", 0.6667, 0.1667, 0.4681], ["C", 0.8333, 0.5, 0.4681], ["C", 0.0, 0.8333, 0.4681], ["C", 0.0, 0.3333, 0.4681], ["Si", 0.1667, 0.6667, 0.4274], ["Si", 0.3333, 0.0, 0.4274], ["Si", 0.1667, 0.1667, 0.4274], ["Si", 0.3333, 0.5, 0.4274], ["Si", 0.5, 0.8333, 0.4274], ["Si", 0.5, 0.3333, 0.4274], ["Si", 0.6667, 0.6667, 0.4274], ["Si", 0.8333, 0.0, 0.4274], ["Si", 0.6667, 0.1667, 0.4274], ["Si", 0.8333, 0.5, 0.4274], ["Si", 0.0, 0.8333, 0.4274], ["Si", 0.0, 0.3333, 0.4274], ["C", 1.0, 0.5, 0.414], ["C", 0.1667, 0.8333, 0.414], ["C", 0.0, 0.0, 0.414], ["C", 0.1667, 0.3333, 0.414], ["C", 0.3333, 0.6667, 0.414], ["C", 0.3333, 0.1667, 0.414], ["C", 0.5, 0.5, 0.414], ["C", 0.6667, 0.8333, 0.414], ["C", 0.5, 1.0, 0.414], ["C", 0.6667, 0.3333, 0.414], ["C", 0.8333, 0.6667, 0.414], ["C", 0.8333, 0.1667, 0.414], ["Si", 1.0, 0.5, 0.3732], ["Si", 0.1667, 0.8333, 0.3732], ["Si", 0.0, 0.0, 0.3732], ["Si", 0.1667, 0.3333, 0.3732], ["Si", 0.3333, 0.6667, 0.3732], ["Si", 0.3333, 0.1667, 0.3732], ["Si", 0.5, 0.5, 0.3732], ["Si", 0.6667, 0.8333, 0.3732], ["Si", 0.5, 1.0, 0.3732], ["Si", 0.6667, 0.3333, 0.3732], ["Si", 0.8333, 0.6667, 0.3732], ["Si", 0.8333, 0.1667, 0.3732], ["C", 0.1667, 0.6667, 0.3596], ["C", 0.3333, 0.0, 0.3596], ["C", 0.1667, 0.1667, 0.3596], ["C", 0.3333, 0.5, 0.3596], ["C", 0.5, 0.8333, 0.3596], ["C", 0.5, 0.3333, 0.3596], ["C", 0.6667, 0.6667, 0.3596], ["C", 0.8333, 0.0, 0.3596], ["C", 0.6667, 0.1667, 0.3596], ["C", 0.8333, 0.5, 0.3596], ["C", 0.0, 0.8333, 0.3596], ["C", 0.0, 0.3333, 0.3596], ["H", 0.1667, 0.6667, 0.3366], ["H", 0.3333, 0.0, 0.3366], ["H", 0.1667, 0.1667, 0.3366], ["H", 0.3333, 0.5, 0.3366], ["H", 0.5, 0.8333, 0.3366], ["H", 0.5, 0.3333, 0.3366], ["H", 0.6667, 0.6667, 0.3366], ["H", 0.8333, 0.0, 0.3366], ["H", 0.6667, 0.1667, 0.3366], ["H", 0.8333, 0.5, 0.3366], ["H", 0.0, 0.8333, 0.3366], ["H", 0.0, 0.3333, 0.3366], ["Si", 0.0038, 0.5056, 0.9992], ["Si", 0.1749, 0.8372, 0.9988], ["Si", 0.0002, 0.9967, 0.9981], ["Si", 0.169, 0.3379, 0.9996], ["Si", 0.3374, 0.6699, 0.9997], ["Si", 0.3331, 0.169, 0.9987], ["Si", 0.4964, 0.4997, 1.0], ["Si", 0.6672, 0.8327, 0.0093], ["Si", 0.5065, 0.0045, 0.0], ["Si", 0.6688, 0.3338, 0.9991], ["Si", 0.8337, 0.6659, 0.9999], ["Si", 0.8354, 0.17, 0.9996], ["C", 0.1711, 0.6702, 0.0132], ["C", 0.3382, 0.004, 0.0129], ["C", 0.1648, 0.1663, 0.0124], ["C", 0.3341, 0.5025, 0.014], ["C", 0.5019, 0.8362, 0.0146], ["C", 0.501, 0.3345, 0.0128], ["C", 0.6668, 0.6654, 0.0141], ["C", 0.836, 0.0012, 0.0131], ["C", 0.6701, 0.1693, 0.0138], ["C", 0.8343, 0.501, 0.0133], ["C", 0.0029, 0.8332, 0.0124], ["C", 0.0014, 0.3361, 0.0131], ["Si", 0.167, 0.6668, 0.0537], ["Si", 0.3343, 0.0012, 0.0536], ["Si", 0.1664, 0.1662, 0.0534], ["Si", 0.3326, 0.4997, 0.0541], ["Si", 0.4993, 0.8336, 0.0554], ["Si", 0.4996, 0.3329, 0.0536], ["Si", 0.6664, 0.6653, 0.0552], ["Si", 0.8346, 0.001, 0.0549], ["Si", 0.6673, 0.168, 0.054], ["Si", 0.8338, 0.4999, 0.0538], ["Si", 0.0014, 0.8333, 0.0535], ["Si", 0.0001, 0.3343, 0.0537], ["C", 0.1667, 0.5, 0.0677], ["C", 0.3333, 0.8333, 0.0677], ["C", 0.1667, 1.0, 0.0677], ["C", 0.3333, 0.3333, 0.0677], ["C", 0.5, 0.6667, 0.0677], ["C", 0.5, 0.1667, 0.0677], ["C", 0.6667, 0.5, 0.0677], ["C", 0.8333, 0.8333, 0.0677], ["C", 0.6667, 1.0, 0.0677], ["C", 0.8333, 0.3333, 0.0677], ["C", 0.0, 0.6667, 0.0677], ["C", 0.0, 0.1667, 0.0677], ["Si", 0.1667, 0.5, 0.1084], ["Si", 0.3333, 0.8333, 0.1084], ["Si", 0.1667, 1.0, 0.1084], ["Si", 0.3333, 0.3333, 0.1084], ["Si", 0.5, 0.6667, 0.1084], ["Si", 0.5, 0.1667, 0.1084], ["Si", 0.6667, 0.5, 0.1084], ["Si", 0.8333, 0.8333, 0.1084], ["Si", 0.6667, 1.0, 0.1084], ["Si", 0.8333, 0.3333, 0.1084], ["Si", 0.0, 0.6667, 0.1084], ["Si", 0.0, 0.1667, 0.1084], ["C", 0.1667, 0.6667, 0.122], ["C", 0.3333, 0.0, 0.122], ["C", 0.1667, 0.1667, 0.122], ["C", 0.3333, 0.5, 0.122], ["C", 0.5, 0.8333, 0.122], ["C", 0.5, 0.3333, 0.122], ["C", 0.6667, 0.6667, 0.122], ["C", 0.8333, 0.0, 0.122], ["C", 0.6667, 0.1667, 0.122], ["C", 0.8333, 0.5, 0.122], ["C", 0.0, 0.8333, 0.122], ["C", 0.0, 0.3333, 0.122], ["Si", 0.1667, 0.6667, 0.1627], ["Si", 0.3333, 0.0, 0.1627], ["Si", 0.1667, 0.1667, 0.1627], ["Si", 0.3333, 0.5, 0.1627], ["Si", 0.5, 0.8333, 0.1627], ["Si", 0.5, 0.3333, 0.1627], ["Si", 0.6667, 0.6667, 0.1627], ["Si", 0.8333, 0.0, 0.1627], ["Si", 0.6667, 0.1667, 0.1627], ["Si", 0.8333, 0.5, 0.1627], ["Si", 0.0, 0.8333, 0.1627], ["Si", 0.0, 0.3333, 0.1627], ["C", 1.0, 0.5, 0.1761], ["C", 0.1667, 0.8333, 0.1761], ["C", 0.0, 0.0, 0.1761], ["C", 0.1667, 0.3333, 0.1761], ["C", 0.3333, 0.6667, 0.1761], ["C", 0.3333, 0.1667, 0.1761], ["C", 0.5, 0.5, 0.1761], ["C", 0.6667, 0.8333, 0.1761], ["C", 0.5, 1.0, 0.1761], ["C", 0.6667, 0.3333, 0.1761], ["C", 0.8333, 0.6667, 0.1761], ["C", 0.8333, 0.1667, 0.1761], ["Si", 1.0, 0.5, 0.2169], ["Si", 0.1667, 0.8333, 0.2169], ["Si", 0.0, 0.0, 0.2169], ["Si", 0.1667, 0.3333, 0.2169], ["Si", 0.3333, 0.6667, 0.2169], ["Si", 0.3333, 0.1667, 0.2169], ["Si", 0.5, 0.5, 0.2169], ["Si", 0.6667, 0.8333, 0.2169], ["Si", 0.5, 1.0, 0.2169], ["Si", 0.6667, 0.3333, 0.2169], ["Si", 0.8333, 0.6667, 0.2169], ["Si", 0.8333, 0.1667, 0.2169], ["C", 0.1667, 0.6667, 0.2304], ["C", 0.3333, 0.0, 0.2304], ["C", 0.1667, 0.1667, 0.2304], ["C", 0.3333, 0.5, 0.2304], ["C", 0.5, 0.8333, 0.2304], ["C", 0.5, 0.3333, 0.2304], ["C", 0.6667, 0.6667, 0.2304], ["C", 0.8333, 0.0, 0.2304], ["C", 0.6667, 0.1667, 0.2304], ["C", 0.8333, 0.5, 0.2304], ["C", 0.0, 0.8333, 0.2304], ["C", 0.0, 0.3333, 0.2304], ["H", 0.1667, 0.6667, 0.2535], ["H", 0.3333, 0.0, 0.2535], ["H", 0.1667, 0.1667, 0.2535], ["H", 0.3333, 0.5, 0.2535], ["H", 0.5, 0.8333, 0.2535], ["H", 0.5, 0.3333, 0.2535], ["H", 0.6667, 0.6667, 0.2535], ["H", 0.8333, 0.0, 0.2535], ["H", 0.6667, 0.1667, 0.2535], ["H", 0.8333, 0.5, 0.2535], ["H", 0.0, 0.8333, 0.2535], ["H", 0.0, 0.3333, 0.2535], ["La", 0.895, 0.5665, 0.8584], ["O", 0.8173, 0.663, 0.965], ["La", 0.8919, 0.3464, 0.9304], ["O", 0.548, 0.6435, 0.8124], ["O", 0.9973, 0.4896, 0.6281], ["O", 0.1774, 0.4696, 0.6835], ["La", 0.4127, 0.0648, 0.9298], ["O", 0.4475, 0.5543, 0.745], ["O", 0.9523, 0.3741, 0.7479], ["O", 0.8927, 0.7944, 0.8604], ["O", 0.487, 0.3405, 0.7882], ["O", 0.7588, 0.2594, 0.6818], ["O", 0.6683, 0.1507, 0.8075], ["O", 0.625, 0.6998, 0.9148], ["O", 0.6321, 0.9096, 0.8468], ["La", 0.6189, 0.9734, 0.6587], ["O", 0.1118, 0.3805, 0.9091], ["O", 0.5014, 0.9323, 0.9032], ["O", 0.965, 0.6429, 0.6815], ["O", 0.6225, 0.2978, 0.624], ["La", 0.6495, 0.9033, 0.7953], ["O", 0.3255, 0.1688, 0.9635], ["O", 0.7844, 0.7857, 0.7689], ["O", 0.6535, 0.4961, 0.8494], ["O", 0.1563, 0.9471, 0.7959], ["La", 0.4372, 0.1012, 0.7966], ["O", 0.3994, 0.8571, 0.8021], ["La", 0.1362, 0.1787, 0.9305], ["O", 0.8236, 0.1015, 0.905], ["O", 0.3617, 0.6088, 0.874], ["La", 0.6412, 0.7091, 0.8638], ["O", 0.1771, 0.349, 0.9648], ["La", 0.7001, 0.5635, 0.7917], ["O", 0.9504, 0.8663, 0.7191], ["O", 0.4972, 0.5091, 0.9653], ["O", 0.174, 0.858, 0.6263], ["La", 0.1187, 0.9691, 0.8489], ["La", 0.6958, 0.1335, 0.8678], ["La", 0.4265, 0.5459, 0.6611], ["O", 0.1765, 0.696, 0.7425], ["O", 0.6264, 0.9614, 0.7427], ["La", 0.3798, 0.8261, 0.8579], ["O", 0.0171, 0.0207, 0.6263], ["O", 0.4676, 0.7649, 0.6917], ["O", 0.6693, 0.8283, 0.6271], ["O", 0.1752, 0.0003, 0.9038], ["O", 0.3817, 0.9809, 0.6798], ["O", 0.3812, 0.3506, 0.9093], ["La", 0.1523, 0.4001, 0.8608], ["O", 0.1607, 0.491, 0.8092], ["O", 0.8103, 0.152, 0.6244], ["La", 0.7282, 0.2244, 0.7289], ["O", 0.2381, 0.2542, 0.8409], ["O", 0.9855, 0.9838, 0.9627], ["La", 0.8956, 0.847, 0.6621], ["O", 0.9038, 0.0892, 0.7926], ["La", 0.1912, 0.4755, 0.7317], ["La", 0.7279, 0.4606, 0.6607], ["O", 0.1374, 0.751, 0.8475], ["La", 0.4492, 0.3307, 0.7305], ["La", 0.3945, 0.8935, 0.7245], ["La", 0.3365, 0.4337, 0.7952], ["La", 0.1758, 0.6857, 0.6573], ["La", 0.0062, 0.7827, 0.9327], ["O", 0.3979, 0.0649, 0.8497], ["La", 0.1525, 0.711, 0.7954], ["O", 0.6727, 0.6435, 0.6824], ["O", 0.3643, 0.6924, 0.9655], ["La", 0.9361, 0.6491, 0.7285], ["O", 0.5221, 0.0003, 0.9652], ["O", 0.7051, 0.4485, 0.7364], ["O", 0.4667, 0.1245, 0.7439], ["O", 0.6106, 0.2572, 0.9002], ["O", 0.183, 0.3357, 0.6266], ["O", 0.0063, 0.5159, 0.9645], ["La", 0.4513, 0.2938, 0.8665], ["O", 0.9032, 0.5478, 0.804], ["La", 0.9843, 0.2591, 0.6581], ["La", 0.6732, 0.9305, 0.9359], ["O", 0.1884, 0.8495, 0.9637], ["La", 0.6662, 0.773, 0.7228], ["La", 0.0245, 0.0167, 0.7632], ["La", 0.9082, 0.3117, 0.7989], ["O", 0.8343, 0.6611, 0.6262], ["O", 0.6708, 0.329, 0.9638], ["O", 0.9099, 0.3446, 0.8534], ["O", 0.8351, 0.1588, 0.9647], ["O", 0.2066, 0.2695, 0.7521], ["O", 0.342, 0.6662, 0.6265], ["La", 0.6371, 0.4781, 0.9315], ["O", 0.8825, 0.5588, 0.9094], ["O", 0.4477, 0.3194, 0.6793], ["La", 0.3511, 0.5538, 0.9283], ["O", 0.8341, 0.0153, 0.6808], ["La", 0.3728, 0.1243, 0.6471], ["O", 0.5108, 0.482, 0.6238], ["O", 0.4834, 0.0026, 0.6233]]}, "definitions": "The barrier for holes is the channel's valence edge less the insulator's, and that for electrons is the insulator's conduction edge less the channel's. By our own rule, the glass's valence edge passes over one filled level for every 20 anions, which in oxides usually puts it 0.2 to 0.7 eV under the highest, and with nitrogen can put it further. Its conduction edge passes over up to as many empty levels that are spread over fewer than ten atoms.", "notes_on_the_results": {"known_limit": "Against 12 measured cases on GaN and SiC, ten of this method's conduction edges were within about 0.8 eV, as often high as low. MgO's was about 3 eV too low, and that of an oxide of Al and Ti 1.5 eV too high. So a change in the barrier for electrons between insulators was no better than predicting none. "}, "run_times": ["r²SCAN and HSE06 on the channel's crystal (8 atoms): 8 s on 16 vCPUs (Intel Xeon).", "melt, quench and vibrations of the glass with PET-MAD, 6 runs (90 atoms): 837 to 2,904 s each on 4 vCPUs (AMD EPYC, Intel Xeon).", "r²SCAN relaxation of the glass in the DFT code, 6 runs (90 atoms): 275 to 450 s each on 16 vCPUs (AMD EPYC, Intel Xeon).", "levels of the glass in the DFT code, once with HSE06 and twice with dielectric-dependent PBE0, 6 runs (90 atoms): 260 to 976 s each on 16 vCPUs (AMD EPYC, Intel Xeon).", "melt and quench of the insulator on the channel with PET-MAD, 10 runs (265 atoms): 684 to 1,823 s each on 16 vCPUs (AMD EPYC, Intel Xeon).", "r²SCAN relaxation of the stack in the DFT code, 10 runs (361 atoms): 187 to 464 s each on 16 vCPUs (AMD EPYC, Intel Xeon)."]}